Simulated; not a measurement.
{"formula": "KVO(PO4)", "space_group": "Pna2_1", "property": "band gap", "method": {"name": "HSE06, without phonons or spin–orbit coupling", "program": "dft", "known_error": "In our tests on seven magnetic oxides of Ti or V, HSE06's gap was 0.9 to 2.2 eV wider than the measured one."}, "notes": ["Excitations within a partly filled d shell can absorb light far below this gap.", "The remaining notes are on the crystal's structure and ground state.", "r²SCAN+U can choose the wrong magnetic order, or give one to a crystal that really has none.", "A U can give moments to a compound with one d electron that really has none, as it does the metal SrVO₃, and VO₂, whose ions really pair."], "caution": "The crystal's structure or ground state is in some doubt; see the notes after the results.", "structure": {"cell": {"a": 12.765, "b": 6.371, "c": 10.496}, "sites": [["K", "4a", 0.1044, 0.2035, 0], ["K", "4a", 0.1243, 0.7787, 0.2551], ["V", "4a", 0.1258, 0.4945, 0.5655], ["V", "4a", 0.2473, 0.7712, 0.8128], ["P", "4a", 0.0027, 0.3333, 0.3039], ["P", "4a", 0.1807, 0.9976, 0.5499], ["O", "4a", 0.0094, 0.5262, 0.6843], ["O", "4a", 0.0179, 0.4788, 0.4188], ["O", "4a", 0.0929, 0.8103, 0.8203], ["O", "4a", 0.1008, 0.1957, 0.2831], ["O", "4a", 0.1112, 0.188, 0.5793], ["O", "4a", 0.1109, 0.8063, 0.5228], ["O", "4a", 0.2193, 0.5403, 0.6735], ["O", "4a", 0.2261, 0.4545, 0.4227], ["O", "4a", 0.2447, 0.4538, 0.1626], ["O", "4a", 0.2463, 0.5339, 0.9341]], "relaxed_in": "r²SCAN+U (U = 1 eV on V)", "starting_structure": "a measured one from the Crystallography Open Database"}, "values": {"band_gap_eV": 2.86, "gap_type": "direct", "valence_top_at": "Γ", "conduction_bottom_at": "Γ", "least_direct_gap_eV": 2.86, "sizes_of_the_largest_moments_within_atomic_spheres_μB": {"V": 0.76}}, "ground_state": {"method": "r²SCAN+U", "program": "dft", "energy_above_hull_meV_per_atom": 0, "band_gap_eV": 1.28, "magnetic_order": "ferromagnetic", "kind_of_order_is_decided_in_this_method": false}, "notes_on_the_results": {"notes": ["Both edges belong to the majority spin.", "The remaining notes are on the crystal's structure and ground state.", "The magnetic order is undecided, since the lowest states are too close to rank with confidence.", "The gap depends on the order: in r²SCAN+U and on the same k-points, another state, with opposed spins and no net moment, has a gap that is 0.09 eV wider."]}, "run_times": {"this_property": ["HSE06 single point with band energies (64 atoms, 8 k-points, bands at 5 k-points, spin-polarised): 5.8 min on 32 vCPUs (Intel Xeon)."]}}